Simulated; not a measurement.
{"formula": "La8CSe4S3", "space_group": "R-3m", "property": "plasma frequency and Fermi velocity", "method": {"name": "r²SCAN+rVV10", "program": "The DFT code and BoltzTraP2 26.3.1", "known_error": "In our tests on 28 metals, its plasma frequencies missed the measured ones by 13% in the median and were mostly too high, most of all in the magnets Fe and FeSn, at 1.7 and 2.6 times the measured."}, "notes": ["BoltzTraP2 interpolated the bands from 1024 irreducible k-points. The sums over the Fermi surface are at 300 K, without spin–orbit coupling. The plasma frequency is Drude's, unscreened. All electrons are taken to have one mean free path λ, which isn't calculated. Correlations that make electrons heavier are left out."], "structure": {"cell": {"a": 8.351, "c": 20.849}, "sites": [["La", "6c", 0, 0, 0.2551], ["La", "18h", 0.1559, 0.8441, 0.0738], ["C", "3a", 0, 0, 0], ["Se", "3b", 0, 0, 0.5], ["Se", "9d", 0.5, 0, 0.5], ["S", "9e", 0.5, 0, 0]], "relaxed_in": "r²SCAN+rVV10", "starting_structure": "a calculated one from the Alexandria database"}, "values": {"plasma_frequency_eV": 2.62, "rms_fermi_velocity_1e5_m_per_s": 3.87, "resistivity_times_mean_free_path_1e-16_ohm_m2": 30.5, "lowest_plasma_frequency_eV": 2.52, "highest_plasma_frequency_eV": 2.68, "resistivity_times_mean_free_path_along_best_axis_1e-16_ohm_m2": 29.9, "resistivity_times_mean_free_path_along_worst_axis_1e-16_ohm_m2": 31.9}, "ground_state": {"method": "r²SCAN+rVV10", "program": "dft", "energy_above_hull_meV_per_atom": 0, "magnetic_order": "none"}, "notes_on_the_results": {"notes": ["The plasma frequency is 2.68 eV in the ab plane and 2.52 along c, with a root mean square of 2.62. On their own k-mesh, these sums have 0.46 states per eV and atom at the Fermi level.", "The resistivity times λ is 29.9 × 10⁻¹⁶ Ω m² in the ab plane and 31.9 along c, with a harmonic mean of 30.5."]}, "run_times": {"this_property": ["r²SCAN+rVV10 single point with band energies, 9 runs (16 atoms, 5×5×5 k-mesh): from 14 s (bands at 32 k-points) to 2.4 min (bands at 1,024 k-points) on 16 vCPUs (AMD EPYC), summing to 7.3 min.", "BoltzTraP2, band interpolation and Boltzmann transport, 5 runs (16 atoms): from 2 s (6 bands, 32 irreducible k-points) to 6 s (7 bands, 1,024 irreducible k-points) on 4 vCPUs (AMD EPYC), summing to 16 s.", "Together these used 2.0 vCPU-hours."]}}